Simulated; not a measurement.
{"formula": "W2Cr", "space_group": "Cmcm", "property": "relaxed structure and formation energy", "method": {"name": "r²SCAN", "program": "dft", "known_error": "On alloys and other crystals with few anions or none in our tests, it missed measured formation enthalpies by 0.05 eV per atom and volumes by 1.5% on average. Its competing phases and elements may have used any of our builds. Put on one zero, their energies agreed within 0.13 meV per atom in nine of ten, but about one magnetic run in fifty ended in another state."}, "notes": ["A learned potential took the relaxation's first steps, and DFT finished it. No distortion of lower symmetry was looked for, except any that an order of spins or orbitals brings, so the crystal may be unstable against one.", "The values with spin–orbit coupling rest on a further run, with no atom moved. All the others leave it out.", "The hull is built from a list of measured and predicted phases of these elements, in the same method. Most of those were relaxed by a learned potential and then loosely by DFT, which in a few left the potential's cell as it was.", "In our tests the cohesive energies of 22 transition metals missed by 0.4 eV per atom on average, and a compound carries its elements' errors in proportion.", "The states at the Fermi level are averaged over about 0.1 eV.", "A label such as W1 counts that element's sites, in the structure's order.", "The formation energy is relative to bcc W and antiferromagnetic bcc Cr.", "Our list of phases has no other structure of this formula, so none was compared.", "r²SCAN puts the magnetic metals Cr, Fe and Co too low in energy beside many of their compounds, so one that has been made can seem unstable, most of all where that element is among its competing phases. In our tests, the formation energies of CoSb, Co₂P, Zr₂Co, HfCo₂, FeGe, FeSi and Cr₃Si lay about 0.1 to 0.2 eV per atom above measured ones, but those of Pt's alloys with Cr or Fe (CrPt₃, FePt, FePt₃ and Fe₃Pt) lay about as far below."], "structure": {"cell": {"a": 3.076, "b": 12.966, "c": 4.358}, "sites": [["W", "4c", 0, 0.0788, 0.25], ["W", "4c", 0, 0.7517, 0.25], ["Cr", "4c", 0, 0.4183, 0.25]], "relaxed_in": "r²SCAN", "before_relaxation": {"source": "a calculated one from the Alexandria database", "space_group": "Cmcm", "cell": {"a": 3.1, "b": 13.029, "c": 4.382}, "sites": [["W", "4c", 0, 0.0788, 0.25], ["W", "4c", 0, 0.7515, 0.25], ["Cr", "4c", 0, 0.4185, 0.25]]}}, "values": {"formation_energy_eV_per_atom": 0.144, "energy_above_hull_meV_per_atom": 144, "cohesive_energy_eV_per_atom": 6.33, "band_gap_eV": 0.0, "states_at_fermi_level_per_eV_per_atom": 0.44, "unenhanced_sommerfeld_coefficient_mJ_per_K2_per_mol_of_atoms": 1.04, "density_g_per_cm3": 16.04, "volume_Å3_per_atom": 14.48, "magnetic_order": "none", "formation_energy_with_spin_orbit_eV_per_atom": 0.151, "band_gap_with_spin_orbit_eV": 0.0, "states_at_fermi_level_with_spin_orbit_per_eV_per_atom": 0.44, "dimensions_of_bonding": 3, "is_polar": false, "nearest_neighbours_Å": {"W–Cr": 2.59}, "neighbours": {"W1": "6 Cr (2 at 2.59 and 4 at 2.67 Å) and 8 W at 2.72 to 3.10 Å", "W2": "4 Cr (2 at 2.65 and 2 at 3.10 Å) and 10 W (6 at 2.67 to 2.72 and 4 at 3.08 to 3.10 Å)", "Cr": "10 W (8 at 2.59 to 2.67 and 2 at 3.10 Å) and 4 Cr (2 at 3.04 and 2 at 3.08 Å)"}, "lowest_mixture_of_other_formulas": [{"formula": "W", "share_of_atoms": 0.667}, {"formula": "Cr", "share_of_atoms": 0.333}], "energy_above_that_mixture_meV_per_atom": 144}, "notes_on_the_results": {"notes": ["No lower state came from starting with parallel or opposed spins."]}, "run_times": {"relaxation_and_ground_state": ["The learned potential PET-OMat, first guess at the structure, which DFT may not use (6 atoms): 11 s on 4 vCPUs (AMD EPYC).", "r²SCAN single point, 15 runs: from 6 s (6 atoms, 384 k-points, light settings) to 51 s (12 atoms, 192 k-points, spin-polarised, light settings) on 4 vCPUs, summing to 5.3 min.", "r²SCAN single point, 3 runs (12 atoms, spin-polarised, light settings): from 10 s (180 k-points) to 16 s (192 k-points) on 16 vCPUs (AMD EPYC), summing to 38 s.", "r²SCAN relaxation, 3 runs: from 33 s (6 atoms, 450 k-points, 5 steps) to 68 s (12 atoms, 192 k-points, spin-polarised, 9 steps) on 4 vCPUs (Intel Xeon), summing to 2.4 min.", "r²SCAN relaxation, 3 runs: from 11 s (6 atoms, 1,120 k-points, 4 steps) to 25 s (12 atoms, 192 k-points, spin-polarised, 9 steps) on 16 vCPUs (AMD EPYC), summing to 50 s.", "r²SCAN single point (12 atoms, 200 k-points, spin-polarised, light settings): 47 s on 16 vCPUs (AMD EPYC).", "r²SCAN single point (12 atoms, 200 k-points, spin-polarised, light settings): 2.2 min on 4 vCPUs (Intel Xeon 6975P-C).", "r²SCAN single point with band energies (6 atoms, 560 k-points, bands at 418 k-points): 10 s on 16 vCPUs (AMD EPYC).", "r²SCAN single point with density of states (6 atoms, 288 k-points, 2,304-point k-mesh for the density of states): 6 s on 4 vCPUs (AMD EPYC 9R45).", "r²SCAN+SOC single point with density of states (6 atoms, 288 k-points, 2,304-point k-mesh for the density of states): 17 s on 16 vCPUs (AMD EPYC).", "Together these used 84 vCPU-minutes."]}}